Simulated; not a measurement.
{"formula": "Ba2ScAlTe5", "space_group": "Cmc2_1", "property": "refractive index and optical absorption", "method": {"name": "r²SCAN+rVV10 by independent particles, moved to HSE06's gap, without excitons, local fields, phonons or spin–orbit coupling", "program": "dft", "known_error": "In our tests on 54 crystals with direct gaps over 1.2 eV, it missed the refractive index measured below the gap by 3% on average, while Abbe numbers were about a quarter too high, and absorption near the edge was often only half the measured."}, "notes": ["If p, d or f levels of Te form a band edge, spin–orbit coupling mixes them, which can brighten a weak or forbidden transition, though not one that parity forbids, and can shrink the spread between polarisations.", "The onsets share the error of HSE06's gap. In our tests on 150 semiconductors to which it gave 1 to 4 eV, HSE06 missed the measured gap by 0.3 eV on average, and was up to about 1 eV too narrow in ionic ones.", "The remaining notes are on the crystal's structure and ground state.", "The gap in r²SCAN+rVV10 is typically 20 to 30% too narrow, by our tests.", "With spin–orbit coupling a gap in r²SCAN+rVV10 is usually too narrow, so it needn't be nearer the real one than the gap without."], "caution": "Some of these results are doubtful; see the notes after them.", "structure": {"cell": {"a": 4.408, "b": 19.972, "c": 14.038}, "sites": [["Ba", "4a", 0, 0.1219, 0], ["Ba", "4a", 0, 0.1288, 0.3675], ["Sc", "4a", 0, 0.2065, 0.6626], ["Al", "4a", 0, 0.4367, 0.2573], ["Te", "4a", 0, 0.0496, 0.6493], ["Te", "4a", 0, 0.2952, 0.0271], ["Te", "4a", 0, 0.3093, 0.3109], ["Te", "4a", 0, 0.3479, 0.6819], ["Te", "4a", 0, 0.5004, 0.4161]], "relaxed_in": "r²SCAN+rVV10", "starting_structure": "a calculated one from the Alexandria database"}, "values": {"refractive_index_at_long_wavelengths": 2.67, "electronic_permittivity": 7.14, "refractive_index_at_589_nm": 3.07, "refractive_index_at_589_nm_by_polarisation": {"along a": 3.19, "along b": 2.97, "along c": 3.05}, "birefringence_at_long_wavelengths": 0.072, "birefringence_at_589_nm": 0.216, "abbe_number": null, "onset_of_direct_absorption_at_1_per_μm_eV": 2.05, "onset_above_band_gap_eV": 0.4, "onset_of_direct_absorption_at_10_per_μm_eV": 2.76, "direct_absorption_at_589_nm_per_μm": 1.4, "efficiency_of_an_ideal_solar_cell_0.5_μm_thick_by_direct_absorption_percent": 17.2}, "ground_state": {"method": "r²SCAN+rVV10", "program": "dft", "energy_above_hull_meV_per_atom": 7, "magnetic_order": "none"}, "notes_on_the_results": {"notes": ["Every transition is moved up by 0.46 eV, which makes the least direct gap 1.82 eV, as in HSE06. The band gap in HSE06 is 1.66 eV, and without phonons nothing is absorbed between the two.", "The transition across r²SCAN+rVV10's least direct gap, at Γ, is forbidden or nearly so: its Kane energy 2|p|²/m is under 0.01 eV. The first transition at that point whose mean Kane energy is 1 eV or more lies 1.05 eV higher.", "Some polarisation reaches 1 per μm at 2.02 eV, and at 2.17 eV all of them do, a spread of 0.15 eV. By axis, it is first reached at 2.12 eV along a, 2.17 eV along b and 2.02 eV along c.", "Up to 9 eV, the mean ε₂, smoothed, has a peak of 11 at 5.4 eV.", "Light of 589 nm lies above the direct gap, so the index there is the real part of a complex one, which we haven't tested and which can change fast with the wavelength. The mean index rises by 0.3612 from 656 to 486 nm, for an Abbe number of 5.7, which doesn't count, since the crystal absorbs at or near those wavelengths.", "Sunlight (AM1.5G) offers 23.9 mA/cm² above the band gap of 1.66 eV, of which a film 500 nm thick on a mirror, with no reflection at its front, absorbs 13.9 by direct transitions. With only the radiative loss of a perfect absorber with that gap, a film's efficiency would be 17.2%.", "Spin–orbit coupling, which is left out, narrows the least direct gap by 0.28 eV, and may move the onsets by as much. The absorption at 589 nm could then be much stronger."]}, "run_times": {"this_property": ["HSE06 single point with band energies (18 atoms, 24 k-points, bands at 2 k-points): 48 s on 32 vCPUs (AMD EPYC).", "r²SCAN+rVV10 single point with independent-particle optics (18 atoms, 40 k-points, 136 empty bands): 12 min on 16 vCPUs (AMD EPYC).", "r²SCAN+rVV10 single point with independent-particle optics (18 atoms, 40 k-points, 1 k-point for the optics, 60 empty bands): 1.8 min on 4 vCPUs (AMD EPYC).", "Together these used 3.9 vCPU-hours."]}}